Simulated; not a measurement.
{"formula": "Cr3Al", "space_group": "Fm-3m", "property": "magnetic ordering temperature, exchange couplings and magnons", "method": {"name": "r²SCAN linear response, with a classical Monte Carlo", "program": "The DFT code and UppASD 6.0.2"}, "notes": ["The spins are turned slightly, with all the electrons free to relax, and the energy is mapped on E = −Σ J e·e over pairs of unit vectors, so a positive J favours parallel spins.", "In a ferrimagnet the Curie–Weiss temperature describes only the susceptibility far above the transition, and says little about the transition itself.", "The Curie–Weiss temperature is much rougher than an ordering temperature, and can have the wrong sign where couplings compete.", "A coupling's neighbours are the number of such pairs that an atom of its first site has, on average.", "With the same couplings, quantum spins S would have mean-field and Curie–Weiss temperatures (S + 1)/S times as large as these classical ones.", "An element's sites are numbered as they come in the structure.", "The remaining notes are on the crystal's structure and ground state.", "r²SCAN puts the magnetic metals Cr, Fe and Co too low in energy beside many of their compounds, so one that has been made can seem unstable, most of all where that element is among its competing phases.", "r²SCAN can choose the wrong magnetic order, or give one to a crystal that really has none."], "caution": "Some of these results are doubtful; see the notes after them.", "structure": {"cell": {"a": 6.003}, "sites": [["Cr", "4a", 0, 0, 0], ["Cr", "8c", 0.25, 0.25, 0.25], ["Al", "4b", 0.5, 0.5, 0.5]], "relaxed_in": "r²SCAN", "starting_structure": "a calculated one from the Open Quantum Materials Database"}, "values": {"curie_temperature_K": 2900, "mean_field_temperature_K": 4100, "curie_weiss_temperature_K": -3440, "model_keeps_the_order": true, "magnon_bandwidth_meV": 1020, "spin_wave_stiffness_meV_Å2": 2320, "exchange_stiffness_pJ_per_m": 52, "mean_spins_with_what_they_induce_μB": {"Cr1": 2.61, "Cr2": 2.8}, "chief_couplings": [{"pair": "Cr1–Cr2", "distance_Å": 2.6, "neighbours": 8, "spins": "opposed", "J_meV": -183.2}, {"pair": "Cr2–Cr2", "distance_Å": 3.0, "neighbours": 6, "spins": "parallel", "J_meV": 19.3}, {"pair": "Cr2–Cr2", "distance_Å": 4.24, "neighbours": 12, "spins": "parallel", "J_meV": 4.9}, {"pair": "Cr2–Cr2", "distance_Å": 6.0, "neighbours": 6, "spins": "parallel", "J_meV": -11.2}, {"pair": "Cr1–Cr1", "distance_Å": 4.24, "neighbours": 12, "spins": "parallel", "J_meV": -10.2}]}, "ground_state": {"method": "r²SCAN", "program": "dft", "energy_above_hull_meV_per_atom": 23, "magnetic_order": "ferrimagnetic"}, "notes_on_the_results": {"notes": ["Its ordering temperature is far above any that has been measured, so it is probably much too high.", "In this calculation it is an insulator, with a gap of 0.13 eV. That is judged on a k-mesh, between whose points so narrow a gap may close. The moment on Al (0.11 μB) counts as induced, and not as a spin. Induced moments are by Hirshfeld's partitioning.", "All of one atom's couplings add up to: Cr1 +1380, Cr2 +850 meV. In such a sum each counts as positive where it favours this order. The model fades them out between 7 and 14 Å, and each sum is of the faded ones, though the chief couplings are given whole. In the model, parallel spins lie 975 meV per spin above this order, with the structure held.", "In the model this order is stable against every small turn, so no spiral, canting or other order lies lower.", "The magnons are from linear spin-wave theory without anisotropy. The highest magnons lie above this calculation's gap of about 0.13 eV, though the theory assumes that they lie far below the electrons' own excitations. So their bandwidth may be far too high.", "The response is on a k-mesh of 512 points, with a smearing of 0.05 eV. The DFT code warned that this smearing is too wide for a gap on that mesh, so the couplings may be far from those at 0 K.", "For Cr, Mn, Fe and Ni, r²SCAN's couplings are usually too strong (judging by Alaei et al., arXiv:2504.15764). Classical spins order too low, which partly hides that in the temperature.", "The remaining notes are on the crystal's structure and ground state.", "Calculated moments can open a gap as narrow as this crystal's in one that is really a metal, as r²SCAN's do in TaSe₂, though a real gap may also be wider."]}, "run_times": {"this_property": ["r²SCAN single point (4 atoms, 7×7×7 k-mesh, spin-polarised, light settings): 5 s on 4 vCPUs (Intel Xeon).", "r²SCAN single point with exchange couplings (4 atoms, 8×8×8 k-mesh, spin-polarised): 3.8 min on 4 vCPUs (Intel Xeon).", "UppASD, classical Heisenberg Monte Carlo temperature scan with the model's ground state and spin waves (3 spins and 968 couplings per cell, supercells of some thousands of spins): 6.6 min on 2 vCPUs (AMD EPYC).", "Together these used 29 vCPU-minutes."]}}